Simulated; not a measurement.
{"formula": "Sr3Ag2Ge3", "space_group": "Cmcm", "property": "relaxed structure and formation energy", "method": {"name": "r²SCAN", "program": "dft", "known_error": "On alloys and other crystals with few anions or none in our tests, it missed measured formation enthalpies by 0.05 eV per atom and volumes by 1.5% on average. Its competing phases and elements may have used any of our builds. Put on one zero, their energies agreed within 0.13 meV per atom in nine of ten, but about one magnetic run in fifty ended in another state."}, "notes": ["A learned potential took the relaxation's first steps, and DFT finished it. No distortion of lower symmetry was looked for, except any that an order of spins or orbitals brings, so the crystal may be unstable against one.", "The hull is built from a list of measured and predicted phases of these elements, in the same method. Most of those were relaxed by a learned potential and then loosely by DFT, which in a few left the potential's cell as it was.", "In our tests the cohesive energies of 22 transition metals missed by 0.4 eV per atom on average, and a compound carries its elements' errors in proportion.", "The states at the Fermi level are averaged over about 0.1 eV.", "A label such as Sr1 counts that element's sites, in the structure's order.", "The formation energy is relative to fcc Sr (ferromagnetic in r²SCAN, unlike the real metal; the moments lower that metal by about 8 meV per Sr atom), fcc Ag and diamond Ge.", "Our list of phases has no other structure of this formula, so none was compared."], "values": {"formation_energy_eV_per_atom": -0.533, "energy_above_hull_meV_per_atom": 28, "cohesive_energy_eV_per_atom": 3.38, "band_gap_eV": 0.0, "states_at_fermi_level_per_eV_per_atom": 0.44, "unenhanced_sommerfeld_coefficient_mJ_per_K2_per_mol_of_atoms": 1.05, "density_g_per_cm3": 5.5, "volume_Å3_per_atom": 26.27, "magnetic_order": "none", "dimensions_of_bonding": 3, "is_polar": false, "nearest_neighbours_Å": {"Ge–Ge": 2.42, "Ag–Ge": 2.67, "Sr–Ge": 3.28, "Sr–Ag": 3.29}, "neighbours": {"Sr1": "5 Ge (2 at 3.28, 2 at 3.30 and 1 at 3.33 Å), 4 Ag at 3.29 Å and 6 Sr (2 at 3.98 and 4 at 4.16 Å)", "Sr2": "4 Ag (2 at 3.29, 1 at 3.35 and 1 at 3.44 Å), 7 Ge (3 at 3.34, 2 at 3.41 and 2 at 3.50 Å) and 3 Sr (1 at 3.98 and 2 at 4.16 Å)", "Ag": "3 Ge (2 at 2.67 and 1 at 2.70 Å) and 6 Sr (4 at 3.29, 1 at 3.35 and 1 at 3.44 Å)", "Ge1": "2 Ag at 2.70 Å (110° apart) and 7 Sr (2 at 3.30, 1 at 3.33 and 4 at 3.41 Å)", "Ge2": "1 Ge at 2.42 Å, 2 Ag at 2.67 Å and 6 Sr (1 at 3.28, 3 at 3.34 and 2 at 3.50 Å)"}, "lowest_mixture_of_other_formulas": [{"formula": "Sr3AgGe3", "space_group": "C2/m", "share_of_atoms": 0.7, "formation_energy_eV_per_atom": -0.635, "structure_is_from": "our own calculations"}, {"formula": "SrAg5", "space_group": "P6/mmm", "share_of_atoms": 0.15, "formation_energy_eV_per_atom": -0.181, "structure_is_from": "the Materials Project"}, {"formula": "Sr2AgGe3", "space_group": "Fmmm", "share_of_atoms": 0.15, "formation_energy_eV_per_atom": -0.6, "structure_is_from": "OQMD"}], "energy_above_that_mixture_meV_per_atom": 28}, "structure": {"cell": {"a": 4.586, "b": 11.414, "c": 16.058}, "sites": [["Sr", "4c", 0, 0.0874, 0.25], ["Sr", "8f", 0, 0.3665, 0.1012], ["Ag", "8f", 0, 0.34, 0.6123], ["Ge", "4c", 0, 0.7954, 0.25], ["Ge", "8f", 0, 0.0844, 0.0456]], "relaxed_in": "r²SCAN", "before_relaxation": {"source": "a calculated one from the Alexandria database", "space_group": "Cmcm", "cell": {"a": 4.634, "b": 11.438, "c": 16.067}, "sites": [["Sr", "4c", 0, 0.0933, 0.25], ["Sr", "8f", 0, 0.3726, 0.103], ["Ag", "8f", 0, 0.3331, 0.61], ["Ge", "4c", 0, 0.8015, 0.25], ["Ge", "8f", 0, 0.0892, 0.0433]]}}, "notes_on_the_results": {"notes": ["The relaxed crystal is itself among the listed phases, one from Alexandria.", "No lower state came from starting with parallel or opposed spins."]}, "run_times": {"relaxation_and_ground_state": ["The learned potential PET-MAD, first guess at the structure, which DFT may not use (16 atoms): 13 s on 4 vCPUs (Intel Xeon).", "r²SCAN single point, 2 runs (16 atoms): 20 s (96 k-points, light settings) and 39 s (24 k-points, spin-polarised) on 4 vCPUs (AMD EPYC).", "r²SCAN single point, 8 runs: from 13 s (16 atoms, 96 k-points, spin-polarised, light settings) to 64 s (32 atoms, 48 k-points, spin-polarised, light settings) on 16 vCPUs (AMD EPYC), summing to 3.5 min.", "r²SCAN relaxation (16 atoms, 120 k-points, 7 steps): 30 s on 16 vCPUs (AMD EPYC).", "r²SCAN single point with band energies (16 atoms, 120 k-points, bands at 112 k-points): 20 s on 16 vCPUs (AMD EPYC).", "Together these used 74 vCPU-minutes."]}}